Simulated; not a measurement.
{"formula": "TlInSe2", "space_group": "I4/mcm", "property": "relaxed structure and ground state", "method": {"name": "BLYP", "program": "dft", "in_general": "The crystal is relaxed with density functional theory in a plane-wave PAW code, using BLYP, a GGA functional, with spin. DFT starts from a learned potential's guess (PET-MAD or PET-OMat) where that lies near the starting structure, and from the starting structure too where the guess goes far. A few collinear magnetic orders are tried wherever a moment survives, and the relaxation keeps the starting symmetry unless such an order lowers it. All this is at 0 K, for perfectly ordered crystals, without zero-point energy, spin–orbit coupling, a Hubbard U or long-range dispersion forces.", "caveats": ["Spin–orbit coupling, which is left out, may narrow or close this gap. In our tests on 202 insulators with thallium, pooled over methods from PBE and r²SCAN to hybrids and G₀W₀, it took 0.15 eV off the gap in the median, and up to 1.0."]}, "structure": {"cell": {"a": 8.635, "c": 7.156}, "sites": [["Tl", "4a", 0, 0, 0.25], ["In", "4b", 0, 0.5, 0.25], ["Se", "8h", 0.1642, 0.6642, 0]], "relaxed_in": "BLYP", "starting_structure": "a measured one from the Crystallography Open Database", "before_relaxation": {"space_group": "I4/mcm", "cell": {"a": 8.064, "c": 6.833}, "sites": [["Tl", "4a", 0, 0, 0.25], ["In", "4b", 0, 0.5, 0.25], ["Se", "8h", 0.174, 0.674, 0]]}}, "values": {"volume_Å3_per_atom": 33.35, "density_g_per_cm3": 5.94, "formation_energy_eV_per_atom": -0.551, "band_gap_eV": 0.97, "least_direct_gap_eV": 0.97, "magnetic_order": "none"}, "measured": ["Measured at an unlisted temperature: a = 8.064 Å and c = 6.833 Å (Banys et al., Materials Letters 9, 269, 1990; COD 1537727). The relaxed volume is 20.1% larger. In the measured cell, the relaxed fractional coordinates put every atom within 0.12 Å of its measured place."], "notes_on_the_results": {"notes": ["Relaxed TlInSe₂: space group I4/mcm, 8 atoms in the primitive cell, 33.35 Å³ per atom, 5.94 g/cm³", "Neighbours: Tl has 2 Tl at 3.58 Å (180° apart). In has 4 Se at 2.69 Å [InSe₄ tetrahedron, angles 97 to 116°]. Se has 2 In at 2.69 Å (83° apart). The shortest In–In distance is 3.58 Å.", "The strongest bonds, judged by their lengths, form chains, and the shortest contact between those is Tl–Se at 3.69 Å.", "Formation energy: −0.551 eV per atom, from hcp Tl (space group P6_3/mmc), tetragonal In (space group I4/mmm) and trigonal Se (space group P3_121).", "Magnetism: no moments survive from a start with parallel spins.", "Band gap (BLYP): 0.97 eV, direct, at the zone-boundary point k = (1, 0, 0). Spin–orbit coupling, which is left out, may narrow or close this gap. In our tests on 202 insulators with thallium, pooled over methods from PBE and r²SCAN to hybrids and G₀W₀, it took 0.15 eV off the gap in the median, and up to 1.0. Here k is in the reciprocal axes of the conventional cell."]}, "run_times": {"this_calculation": ["BLYP single point (8 atoms, 45 k-points, spin-polarised): 11 s on 4 vCPUs (Intel Xeon).", "BLYP relaxation, 2 runs (8 atoms): 33 s (144 k-points, 4 steps) and 56 s (45 k-points, 9 steps) on 4 vCPUs (Intel Xeon).", "BLYP single point with band energies, 2 runs (8 atoms, 5×5×5 k-mesh): 11 s (bands at 3 k-points) and 15 s (bands at 59 k-points) on 4 vCPUs.", "Together these used 8.4 vCPU-minutes."]}}